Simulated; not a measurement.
{"formula": "SrCaPdAg", "space_group": "Amm2", "property": "orbital make-up of the electronic states", "method": {"name": "r²SCAN, with Löwdin's projections of the states", "program": "our DFT code", "known_error": "In our tests on 61 crystals, our DFT code and VASP agreed within 0.05 eV on a centre and 1 point on a share nine times in ten, but another choice of orbitals often changes a share by 10 to 60% of itself, and typically moves a centre by 0.1 eV, or by 0.3 for an early metal's d and 0.7 for a metal's p."}, "notes": ["Our DFT code projects the states on free atoms' orbitals, made orthogonal by Löwdin's method, and our own script averages over energy, so counts and shares are approximate.", "A shell's centre is the mean energy of the middle 80% of its filled states, over all its element's atoms, and its marks are the means around their 10% and 90% points. Its count includes its share of the bonds, so a formally empty shell has one too.", "Energies are from the Fermi level, and states are counted down to −12 eV. A shell may have gaps between its marks, so its centre is a mean and needn't be a level. Weight in a distant band can pull a mark far out, and the centre too.", "Densities of states are of both spins, and are converged to about 5%, except beside narrow peaks and in dips. Those at the Fermi level are averaged over about 0.1 eV, so beside a steep edge they take in its tail.", "The empty d shells of Sr and Ca are projected on for the shares, and not for the counts.", "The d shells of Sr and Ca are wide enough to take in part of the neighbours' states, so their weight at the Fermi level can be too high."], "caution": "Some of these results are doubtful; see the notes after them.", "structure": {"cell": {"a": 4.558, "b": 4.198, "c": 11.329}, "sites": [["Sr", "2a", 0, 0, 0], ["Ca", "2b", 0.5, 0, 0.2811], ["Pd", "2a", 0, 0, 0.72], ["Ag", "2b", 0.5, 0, 0.5769]], "relaxed_in": "r²SCAN", "starting_structure": "a calculated one from the Alexandria database"}, "values": {"filled_shells": {"Pd 4d": {"electrons_per_atom": 9.7, "centre_eV": -2.56, "lower_mark_eV": -3.3, "upper_mark_eV": -2.1}, "Ag 4d": {"electrons_per_atom": 9.9, "centre_eV": -5.2, "lower_mark_eV": -5.3, "upper_mark_eV": -4.7}}, "states_at_the_fermi_level_per_eV_per_atom": 0.44, "mean_states_per_eV_per_atom_in_ranges_from_the_fermi_level": {"−1.5 to 0 eV": 0.39, "−0.3 to 0 eV": 0.43, "0 to 0.3 eV": 0.41, "0 to 1.5 eV": 0.67}, "shares_at_the_fermi_level_percent": {"Sr 4d": 28, "Ca 3d": 17, "Pd 4d": 6, "Ag 4d": 1, "the rest": 48}, "states_at_the_fermi_level_per_eV_per_atom_of_its_element": {"Sr 4d": 0.49, "Ca 3d": 0.31, "Pd 4d": 0.099, "Ag 4d": 0.021}}, "ground_state": {"method": "r²SCAN", "program": "our DFT code", "energy_above_hull_meV_per_atom": 22, "magnetic_order": "none"}, "notes_on_the_results": {"notes": ["Within 1.5 eV of the Fermi level the density of states, per eV and atom and averaged over about 0.1 eV, is highest (1.01) at +1.30 eV. Within 1.5 eV of the Fermi level it is lowest (0.17) at −0.65 eV.", "The rest of the states lies in shells that aren't named, such as most elements' outer s, or in no orbital, as between the atoms. At the Fermi level it is so large that the named shells are a poor description. Most metals' empty p shells aren't projected on, so their neighbours' counts and shares take in part of that weight."]}, "run_times": {"this_property": ["Our DFT code, r²SCAN single point with density of states, 2 runs (4 atoms, 648 k-points, 4,335-point k-mesh for the density of states): 22 to 29 s each on 16 vCPUs (AMD EPYC).", "Of these, the runs added for the analysis of the shells (methods run: r²SCAN) used 7.7 vCPU-minutes.", "Of these, the runs added for the analysis of the Fermi level (methods run: r²SCAN) used 5.9 vCPU-minutes.", "A calculation may also rest on runs that weren't added for it."]}}